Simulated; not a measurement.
{"formula": "Hf3Zn3C", "space_group": "Fd-3m", "property": "Raman spectrum", "method": {"name": "harmonic modes at Γ, from force constants by perturbation theory in r²SCAN", "program": "The DFT code, with our own scripts for the modes and their symmetries", "known_error": "In our tests on 8 metals, half of 23 measured Raman lines were met within 2.1%, but three were 13 to 15% off."}, "notes": ["The lines' areas aren't calculated.", "The k-points can move a metal's low modes far: in our tests a denser mesh raised one by half in one metal, and made a large imaginary one real in another.", "The values leave out spin–orbit coupling."], "caution": "Some of these results are doubtful; see the notes after them.", "values": {"lines_allowed_by_symmetry": 9, "strongest_line_cm-1": null, "strongest_line_percent_of_area": null, "strongest_line_efficiency_1e-9_per_cm_per_sr": null, "total_efficiency_1e-9_per_cm_per_sr": null, "lines": [{"frequency_cm-1": 88, "symmetry": "Eg", "kinetic_energy_and_motion": "Hf 97%"}, {"frequency_cm-1": 102, "symmetry": "T2g", "kinetic_energy_and_motion": "Hf 93%"}, {"frequency_cm-1": 122, "symmetry": "T2g", "kinetic_energy_and_motion": "Hf 82%, Zn 18%"}, {"frequency_cm-1": 133, "symmetry": "A1g", "kinetic_energy_and_motion": "Hf 100%"}, {"frequency_cm-1": 158, "symmetry": "T2g", "kinetic_energy_and_motion": "Zn 72%, Hf 28%"}, {"frequency_cm-1": 160, "symmetry": "Eg", "kinetic_energy_and_motion": "Zn 97%"}, {"frequency_cm-1": 175, "symmetry": "T2g", "kinetic_energy_and_motion": "Zn 97%"}, {"frequency_cm-1": 186, "symmetry": "T2g", "kinetic_energy_and_motion": "Hf 95%"}, {"frequency_cm-1": 188, "symmetry": "A1g", "kinetic_energy_and_motion": "Zn 100%"}], "optical_modes_by_where_symmetry_allows_them": {"Raman": "2A1g + 2Eg + 5T2g", "infrared": "8T1u", "neither Raman nor infrared": "4A2u + 4Eu + 3T1g + 5T2u"}}, "structure": {"origin_choice": 2, "cell": {"a": 12.036}, "sites": [["Hf", "48f", 0.4354, 0.125, 0.125], ["Zn", "16c", 0, 0, 0], ["Zn", "32e", 0.206, 0.206, 0.206], ["C", "16d", 0.5, 0.5, 0.5]], "relaxed_in": "r²SCAN", "starting_structure": "a calculated one from the Materials Project"}, "ground_state": {"method": "r²SCAN", "program": "dft", "energy_above_hull_meV_per_atom": 0, "magnetic_order": "none"}, "notes_on_the_results": {"notes": ["In r²SCAN the crystal has no gap, so any laser would be in resonance.", "A separate calculation of its harmonic spectrum, by frozen waves, found no imaginary mode at its own wavevectors."]}, "run_times": {"this_property": ["r²SCAN DFPT Γ-point phonons with their ground state (28 atoms, 6×6×6 k-mesh): 1.8 h on 32 vCPUs (Intel Xeon)."]}}